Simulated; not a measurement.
{"formula": "BaSi6ON8", "space_group": "Imm2", "property": "surface energy and band edges", "of": {"face": "(1 0 1)", "terminations": ["2 N, with 2 Si at 0.17 Å and N at 0.61 Å beneath it as cut", "Ba, with 2 N at 0.54 Å beneath it as cut"]}, "method": {"name": "r²SCAN on a slab", "program": "dft"}, "notes": ["The slab's two sides differ, so its energy and stress are their means, and any pair of numbers is in the order of the terminations.", "The slab is bare and stoichiometric. A learned potential (PET-OMat) chose its cut.", "The remaining notes are on the crystal's structure and ground state.", "The gap in r²SCAN is typically 20 to 30% too narrow, by our tests."], "caution": "Some of these results are doubtful; see the notes after them.", "values": {"mean_surface_energy_J_per_m2": null, "ionisation_energy_eV": null, "electron_affinity_eV": null}, "structure": {"cell": {"a": 8.12, "b": 9.717, "c": 4.841}, "sites": [["Ba", "2a", 0, 0, 0], ["Si", "4d", 0, 0.339, 0.4615], ["Si", "8e", 0.1959, 0.3406, 0.9653], ["O", "2b", 0, 0.5, 0.379], ["N", "4c", 0.2282, 0, 0.4356], ["N", "4d", 0, 0.3121, 0.8111], ["N", "8e", 0.1747, 0.2776, 0.3037]], "relaxed_in": "r²SCAN", "starting_structure": "a calculated one from the Materials Project", "slab": {"atoms": 80, "thickness_A": 20.8, "surface_cell": {"a": 6.78, "b": 6.78, "gamma": 91.6}}}, "ground_state": {"method": "r²SCAN", "program": "dft", "energy_above_hull_meV_per_atom": 0, "magnetic_order": "none"}, "notes_on_the_results": {"notes": ["As cut, the slab has an electric field inside, from a polar cut or from charge that passes between its sides, and it wasn't relaxed. Another termination of this face needn't have one. Such a field tilts a slab's levels, and makes its energy depend on its thickness. So its figures are unreliable, and none is given as a value.", "The cut breaks 8.7 Ba–N (3.17 to 3.30 Å) and 8.7 Si–N (1.76 to 1.78 Å) bonds per nm², besides 4.4 Ba–N (3.54 Å) contacts, for the two new faces together."], "on_the_method": {"known_error": "None applies, since it gives no value."}}, "run_times": {"this_property": ["The learned potential PET-OMat, first guess at the structure, which DFT may not use (16 atoms): 14 s on 4 vCPUs (AMD EPYC).", "The learned potential PET-OMat, screening and relaxations of candidate slabs, 3 runs (at most 128 atoms): from 3.4 min (1 face) to 11 min (12 faces) on 16 vCPUs, summing to 18 min.", "r²SCAN single point, 18 runs: from 13 s (64 atoms, 4 k-points, cell with vacuum) to 5.8 min (160 atoms, 32 k-points, cell with vacuum) on 16 vCPUs (AMD EPYC), summing to 19 min.", "r²SCAN single point, 7 runs: from 8 s (16 atoms, 54 k-points) to 29 s (32 atoms, 40 k-points) on 4 vCPUs (AMD EPYC), summing to 2.5 min.", "r²SCAN relaxation in a fixed cell, 8 runs (cell with vacuum): from 19 s (48 atoms, 8 k-points, 6 steps) to 2.3 min (160 atoms, 6 k-points, 7 steps) on 16 vCPUs (AMD EPYC), summing to 6.6 min.", "r²SCAN single point with band energies, 4 runs (cell with vacuum): from 76 s (96 atoms, 9 k-points, bands at 17 k-points) to 5.5 min (160 atoms, 15 k-points, bands at 17 k-points) on 16 vCPUs (AMD EPYC), summing to 9.4 min.", "r²SCAN single point with band energies, 2 runs (16 atoms, bands at 1 k-point): 8 s (32 k-points) and 8 s (45 k-points) on 4 vCPUs (AMD EPYC).", "HSE06 single point with band energies (16 atoms, 32 k-points, bands at 3 k-points): 14 s on 16 vCPUs (AMD EPYC).", "HSE06 single point, 4 runs (cell with vacuum): from 50 s (64 atoms, 4 k-points) to 3.8 min (96 atoms, 6 k-points) on 16 vCPUs (AMD EPYC), summing to 6.5 min.", "Together these used 16 vCPU-hours.", "These runs were for 5 cuts of its faces together."]}}